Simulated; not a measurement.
{"formula": "KLiNp2Te4", "space_group": "Cmcm", "property": "Bader charges", "method": {"name": "r²SCAN+rVV10, with Bader's analysis of the density", "program": "our DFT code", "known_error": "In our tests on over 100 crystals, our DFT code's and VASP's mean charges of an element differed by 0.01 e in the median, and by about 0.3 e at most, in perchlorates, where our DFT code's match a calculation with all the electrons."}, "notes": ["Sites are numbered by element in the order of the structure's list, and are given only where an element's atoms differ by 0.05 e or more.", "A Bader charge is not an oxidation state: in a salt it's usually smaller, and in an alloy it also counts how the atoms share the space.", "Our own script averages the atoms' charges, and gives any maximum of the density on a bond between two like atoms of a non-metal or metalloid to those atoms.", "The values leave out spin–orbit coupling.", "The remaining notes are on the crystal's structure and ground state.", "A partly filled 5f shell has several states in r²SCAN, and a calculation can end in one that is up to 0.1 eV per atom above the lowest, with another gap and another ranking of the magnetic orders.", "The ground state's moments on neptunium are the spins alone, without the orbital moments that spin–orbit coupling brings. The real moments on neptunium, and their order, may be quite different, or they may vanish.", "Spin–orbit coupling, which is left out, splits the 5f bands of neptunium, and may change the band gap markedly.", "r²SCAN+rVV10 can choose the wrong magnetic order, or give one to a crystal that really has none."], "caution": "The crystal's structure or ground state is in some doubt; see the notes after the results.", "values": {"mean_charges_e": {"K": 0.82, "Li": 0.87, "Np": 1.67, "Te": -1.25}, "charges_of_unlike_sites_e": {"Te1": -1.19, "Te2": -1.34, "Te3": -1.24}, "mean_basin_volumes_Å3": {"K": 22.7, "Li": 3.7, "Np": 24.1, "Te": 48.8}}, "structure": {"cell": {"a": 4.548, "b": 14.996, "c": 15.827}, "sites": [["K", "4c", 0, 0.1131, 0.25], ["Li", "4c", 0, 0.84, 0.25], ["Np", "8f", 0, 0.3663, 0.0632], ["Te", "4a", 0, 0, 0], ["Te", "4c", 0, 0.4383, 0.25], ["Te", "8f", 0, 0.2689, 0.613]], "relaxed_in": "r²SCAN+rVV10", "starting_structure": "a calculated one from the Alexandria database"}, "ground_state": {"method": "r²SCAN+rVV10", "program": "our DFT code", "energy_above_hull_meV_per_atom": 0, "magnetic_order": "ferromagnetic"}, "notes_on_the_results": {"notes": ["The remaining notes are on the crystal's structure and ground state.", "The gap depends on the magnetic order: on the k-points of the final runs in r²SCAN+rVV10, an order with opposed spins at +4.8 meV per Np has a gap about 0.6 eV wider than the given order's.", "In r²SCAN+rVV10, a gap as narrow as this crystal's is often half the real one, or less."]}, "run_times": {"this_property": ["Our DFT code, r²SCAN+rVV10 single point with Bader charges (16 atoms, 96 k-points, spin-polarised): 8.4 min on 16 vCPUs (Intel Xeon)."]}}